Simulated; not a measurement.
{"subject": "Diffusion of one Co adatom on Ta(110) with Ge in a quarter of its top layer", "series": ["Adatoms on Ta(110) with Ge in a quarter of its top layer, in which the adatom changes", "Co adatoms on Ta(110), with a solute in a quarter of its top layer, in which the solute changes"], "substrate": "The cell has Ta₆₀Ge₄ and one adatom, in 11.41 × 11.41 Å at 109°, and is 22.5 Å high. It was cut from the bcc crystal (a = 3.294 Å in r²SCAN+rVV10), with close-packed rows along x, and its lowest 32 atoms are held. The added element's arrangement is a chosen model, p(2×2), and wasn't compared with others, such as mixed, clustered or misfitted ones. The clean slab was relaxed in each semilocal method, also from one random shake, after which it distorted by up to 0.47 Å in RPBE (which lowers the cell by 0.05 eV). Each method keeps its own lowest structure, and the others' began from r²SCAN+rVV10's. The lowest site's slab was also relaxed without its adatom. That found nothing lower in PBEsol and RPBE. It ended under that clean slab, by 0.03 eV in r²SCAN+rVV10 (with atoms moved by up to 0.2 Å). So there adsorption energies count from that reconstructed layer, which this cell's size may select, and whose arrangement the site may or may not share. The clean surface's other values, the changes from it and the names of places are of the first structure. No other reconstruction was tried, whatever the real face does.", "method": {"r²SCAN+rVV10": "Plane-wave PAW in the DFT code, with a cutoff of 510 eV (the middle of a smooth one), 3 × 3 k-points centred on Γ, Gaussian smearing of 0.15 eV extrapolated to zero, and a dipole correction. Spin is collinear, with a free moment. Each site and saddle is converged to 0.03 eV/Å on DFT's own forces, and each saddle's DFT curvature along its path is negative or nearly zero, unless a doubt says otherwise. Forces had an SCF tolerance of 1e-6 eV an atom, which is looser than the default. Each energy had the default, and the program's search for lower electronic states.", "PBEsol": "Converged in the same way at its own lattice constant (-0.4%), with a cutoff of 420 eV. It had a search of its own, from r²SCAN+rVV10's paths.", "RPBE": "Converged in the same way at its own lattice constant (+1.4%), with a cutoff of 420 eV. It had a search of its own, from r²SCAN+rVV10's paths.", "search": "The learned potential PET-OMat-S v1.0.0, corrected to this case's 41 r²SCAN+rVV10 points, proposed the structures. From 13 unlike places it found 3 sites and traced 17 paths between sites, and 6 exchanges with one surface atom, of which DFT followed the lowest if it came within about 0.6 eV of the hops. Every energy here is DFT's, but which sites a saddle joins, and the stability of each point in other directions, rest on that corrected potential.", "left_out": "The energies have no zero-point or thermal part, and no spin–orbit coupling. The cell is neutral, and the surface has no defects but those named."}, "known_errors": ["No measurement on a strained, capped, alloyed or partly covered metal was compared. Against 87 measured barriers on flat faces, mostly of metals, r²SCAN+rVV10's median error is 26% (0.08 eV), more often too high than too low, which misses our mark of 20%. Between cases that share an adatom or a substrate and differ by over 0.1 eV, it has the right order in 169 of 186 pairs, with a mean error of 47% of the mean difference. The measurements have errors too, and those of different laboratories sometimes differ severalfold. On the 67 that all three have, the median errors are 25% in r²SCAN+rVV10, 26% in PBEsol and 19% in RPBE.", "Against 26 measured adsorption energies of metal atoms, nearly all on metals, r²SCAN+rVV10's median error is 26% (0.53 eV; always guessing the measured median gives 15%), and it binds too strongly in 21. That misses our mark of 10%.", "A harder search from other starts, begun on another potential, was made for 24 random cases of this sort. It changed none of 31 barriers by over 0.03 eV, and 2 more had a value in only one of the searches. Rearranged structures are only met by chance, and it met one over 0.1 eV below the usual search's lowest in 1 of those cases. In one its lowest site was 1.6 eV (20%) higher.", "In 15 random cases on flat metals, two more layers with a finer k-mesh and more vacuum changed barriers by a mean of 0.01 eV (2% of their mean size) and at most 0.03 eV, and adsorption energies by a mean of 0.04 eV (1% or less of their mean size) and at most 0.14 eV. In 1 case the larger cell gave no barrier. In one more the two cells' lowest sites were unlike structures, 2.8 eV apart.", "In 11 random cases on flat metals, a wider cell changed barriers by a mean of 0.01 eV (3% of their mean size) and at most 0.07 eV, and adsorption energies by a mean of 0.04 eV (1% of their mean size) and at most 0.11 eV. In one more the two cells' lowest sites were unlike structures, 1.1 eV apart."], "meanings": "An adsorption energy is from the clean slab and the free atom, and is negative where the atom binds. A barrier for hopping is the highest saddle on the lowest route that was found from the adatom's lowest site to a copy of it, less that site's energy. A structure counts as rearranged, and not as a site, if an atom of the slab has left its place, or if the adatom lies over 2 Å below where it would touch the slab from above (by covalent radii). In an exchange the adatom takes a surface atom's place, and that atom becomes the adatom. Its barrier also counts from the lowest site.", "doubts": ["Some of these results are doubtful; see the notes after them."], "energies_eV": {"barrier for hopping, in the easiest direction": {"r²SCAN+rVV10": 0.977, "PBEsol": 1.0, "RPBE": 0.843}, "barrier for exchange with a surface atom": {"PBEsol": 0.275, "RPBE": 0.284}, "adsorption energy": {"r²SCAN+rVV10": -4.608, "PBEsol": -5.532, "RPBE": -4.268}}, "agreement_between_methods": ["The barrier for hopping spans 0.157 eV among these 3 methods, or 17% of their mean size.", "The adsorption energy spans 1.264 eV among these 3 methods, or 26% of their mean size.", "Of the easiest hop and exchange, exchange is lower in r²SCAN+rVV10, PBEsol and RPBE.", "They agree on the sign of each energy that more than one of them gives."], "routes_in_r²SCAN+rVV10": {"barrier for hopping, in the easiest direction": "Routes of this height span the whole plane. On the corrected potential one of them has 5 moves, of 0.0, 2.5, 0.0, 1.0 and 2.5 Å, and advances by (-5.7, 0.0) Å. A move of under 0.3 Å is the surface's own rearrangement, such as a dimer's flip.", "barrier for exchange with a surface atom": "On the corrected potential the Ge atom that is pushed out ends 2.9 Å from where the adatom was."}, "sites_and_saddles_in_r²SCAN+rVV10": {"lowest site": {"place": "a long bridge (the lattice's own site)", "nearest_neighbours_A": "1 Ge at 2.34, 1 Ta at 2.44, 1 Ta at 2.49, 1 Ta at 2.52", "height_over_the_clean_slab's_outermost_atom_A": 1.21, "most_displaced_atom_of_the_slab": "Ge, by 0.50 Å", "adatom's_Bader_charge_e": -0.57, "adatom's_Hirshfeld_moment_muB": 1.55, "cell's_moment_muB": 1.67, "atoms_around_the_adatom_A": "Co 0.00 0.00 0.00; Ge -1.34 -1.46 -1.25; Ta 1.25 1.71 -1.22; Ta 1.78 -1.17 -1.29; Ta -1.63 1.44 -1.28; Ta 0.06 0.14 -3.41; Ta 0.04 -3.92 -1.35"}, "saddle of the hop": {"energy_over_the_lowest_site_eV": 0.977, "place": "0.4 Å from a short bridge", "nearest_neighbours_A": "1 Ta at 2.35, 1 Ta at 2.52", "height_over_the_clean_slab's_outermost_atom_A": 1.83, "most_displaced_atom_of_the_slab": "Ge, by 0.50 Å", "adatom's_Bader_charge_e": -0.39, "adatom's_Hirshfeld_moment_muB": 1.92, "cell's_moment_muB": 1.71, "adatom's_rough_share_of_the_motion_along_the_path": 0.9, "atoms_around_the_adatom_A": "Co 0.00 0.00 0.00; Ta 1.34 0.28 -1.91; Ta -1.61 -0.17 -1.93; Ta 0.09 2.77 -1.87; Ta 1.54 -2.56 -1.91; Ge -1.27 -2.90 -1.68"}, "saddle of the exchange": {"nearest_neighbours_A": "1 Ge at 2.29, 1 Ta at 2.37, 1 Ta at 2.43, 1 Ta at 2.52, 1 Ta at 2.77", "height_over_the_clean_slab's_outermost_atom_A": 0.58, "most_displaced_atom_of_the_slab": "Ge, by 1.28 Å, with its neighbours 1 Co at 2.29, 1 Ta at 2.62, 1 Ta at 2.63, 1 Ta at 2.83, 1 Ta at 2.88 Å", "adatom's_Bader_charge_e": -0.77, "adatom's_Hirshfeld_moment_muB": 1.15, "cell's_moment_muB": 1.55, "adatom's_rough_share_of_the_motion_along_the_path": 0.69, "atoms_around_the_adatom_A": "Co 0.00 0.00 0.00; Ge 1.77 1.45 -0.13; Ta -2.04 0.96 -0.72; Ta 1.41 -1.86 -0.66; Ta -1.50 -1.93 -0.60; Ta -0.22 -0.36 -2.74; Ta -0.10 3.49 -0.71; Ta 2.64 -0.38 -2.79; Ta -1.23 2.35 -2.95; Ta 1.67 2.34 -2.86"}, "end of the exchange": {"nearest_neighbours_A": "1 Ge at 2.27, 1 Ta at 2.43, 2 Ta at 2.50, 1 Ta at 2.73", "height_over_the_clean_slab's_outermost_atom_A": -0.34, "most_displaced_atom_of_the_slab": "Ge, by 1.75 Å, with its neighbours 1 Co at 2.27, 1 Ta at 2.55, 2 Ta at 2.65 Å", "place": "in the place of the atom that it pushed out", "adatom's_Bader_charge_e": -0.88, "adatom's_Hirshfeld_moment_muB": 1.04, "cell's_moment_muB": 0.74, "atoms_around_the_adatom_A": "Co 0.00 0.00 0.00; Ge 1.04 1.46 1.39; Ta -0.77 -1.09 -2.03; Ta -2.48 0.26 0.24; Ta 1.07 -2.25 0.24; Ta 1.18 1.68 -1.80; Ta -1.74 -2.46 0.29; Ta 2.13 -1.02 -1.98; Ta -1.67 1.67 -1.98; Ta -0.72 3.08 0.24; Ta 3.15 0.35 0.24; Ta 2.37 3.35 0.30"}, "other site 1": {"energy_over_the_lowest_site_eV": 0.221, "nearest_neighbours_A": "1 Ta at 2.34, 1 Ta at 2.42, 1 Ge at 2.43, 1 Ta at 2.63", "height_over_the_clean_slab's_outermost_atom_A": 0.94, "most_displaced_atom_of_the_slab": "Ge, by 1.06 Å, with its neighbours 1 Ta at 2.63, 1 Ta at 2.64, 1 Ta at 2.68, 1 Ta at 2.77, 1 Ta at 2.83, 1 Ta at 2.91 Å", "adatom's_Bader_charge_e": -0.61, "adatom's_Hirshfeld_moment_muB": 1.34, "cell's_moment_muB": 1.48, "atoms_around_the_adatom_A": "Co 0.00 0.00 0.00; Ta 0.42 2.04 -1.07; Ta -1.38 -1.72 -1.01; Ge 1.61 -1.51 -1.03; Ta -2.26 0.95 -0.95; Ta -0.26 -0.13 -3.09; Ta 3.27 1.05 -1.00"}}, "in_the_other_searches": {"PBEsol": {"lowest site": {"place": "a long bridge (the lattice's own site)", "nearest_neighbours_A": "1 Ge at 2.31, 1 Ta at 2.39, 1 Ta at 2.43, 1 Ta at 2.47", "size_of_the_adatom's_moment_muB": 0.8}, "saddle of the easiest hop": {"place": "0.4 Å from a short bridge", "nearest_neighbours_A": "1 Ta at 2.25, 1 Ta at 2.31", "size_of_the_adatom's_moment_muB": 0.28}}, "RPBE": {"lowest site": {"place": "a long bridge (the lattice's own site)", "nearest_neighbours_A": "1 Ge at 2.37, 1 Ta at 2.46, 1 Ta at 2.48, 1 Ta at 2.54", "size_of_the_adatom's_moment_muB": 1.03}, "saddle of the easiest hop": {"place": "0.4 Å from a short bridge", "nearest_neighbours_A": "1 Ta at 2.32, 1 Ta at 2.40", "size_of_the_adatom's_moment_muB": 1.06}}}, "clean_surface": {"work_function_eV": {"r²SCAN+rVV10": 4.37, "PBEsol": 4.36, "RPBE": 4.16}, "top_layer's_d_band_centre_from_the_Fermi_level_eV": {"r²SCAN+rVV10": {"Ta": 1.08}}}, "free_atom": {"moment_muB": {"r²SCAN+rVV10": 3.0, "PBEsol": 3.0, "RPBE": 3.0}}, "notes_on_the_results": {"doubts": ["RPBE converged on a lower saddle than the one given, which the search's last paths don't include, so it may have missed a lower route.", "RPBE converged on a lower minimum than the one given, which the search's last paths don't include, so it may have missed a lower site.", "The search met a structure in which the atom has gone beneath the surface, or displaced or reacted with its atoms, and which is 0.70 eV lower in PBEsol and 0.55 eV lower in RPBE. So any barriers are those of a metastable adatom, and the barrier to that structure, which wasn't calculated, may be lower.", "In PBEsol and RPBE a path between sites that is lower than the hop leads down into a rearranged structure, on the corrected potential. It wasn't counted as a hop, so the atom may well sink or react before it hops, and no rates are given.", "At the saddle of the hop an atom far from the adatom has moved by 0.5 Å, so its energy probably depends on the cell's size.", "The clean slab takes another structure in RPBE than in r²SCAN+rVV10, so their values are for unlike surfaces."]}, "run_times": ["r²SCAN+rVV10 relaxation of a bulk metal in the DFT code (1 atoms): 12 s on 8 vCPUs (AMD EPYC).", "r²SCAN+rVV10 relaxation of a clean slab (64 atoms): 969 s on 16 vCPUs (AMD EPYC).", "search for sites and paths on the learned potential PET-OMat-S v1.0.0 (65 atoms): 557 s on 8 vCPUs (AMD EPYC).", "r²SCAN+rVV10 single points that steer the search in the DFT code, 11 runs (65 atoms): 24 to 74 s each on one H100.", "search for sites and paths on the learned potential PET-OMat-S v1.0.0, corrected to the DFT points so far, 4 runs (65 atoms): 480 to 584 s each on 8 vCPUs (AMD EPYC, Intel Xeon).", "r²SCAN+rVV10 points that settle a minimum, and its search for lower states, in the DFT code, 4 runs (65 atoms): 72 to 149 s each on one H100.", "r²SCAN+rVV10 points that settle a saddle, and its search for lower states, in the DFT code, 3 runs (65 atoms): 94 to 129 s each on one H100.", "search for sites and paths on the learned potential PET-OMat-S v1.0.0, corrected to the DFT points so far, 20 runs (65 atoms): 287 to 2,358 s each on 16 vCPUs (AMD EPYC, Intel Xeon).", "r²SCAN+rVV10 single point of a clean slab, with the search for lower states, in the DFT code, 2 runs (64 atoms): 49 to 52 s each on one H100.", "r²SCAN+rVV10 states of a free atom in the DFT code (1 atoms): 152 s on 8 vCPUs (AMD EPYC).", "r²SCAN+rVV10 single points for the adatom's vibrations in the DFT code, 2 runs (65 atoms): 79 to 89 s each on one H100.", "PBEsol relaxation of a bulk metal in the DFT code (1 atoms): 8 s on 8 vCPUs (AMD EPYC).", "PBEsol relaxation of a clean slab, 2 runs (64 atoms): 63 to 546 s each on 16 vCPUs (AMD EPYC, Intel Xeon).", "PBEsol single point of a clean slab, with the search for lower states, in the DFT code (64 atoms): 1,036 s on 16 vCPUs (Intel Xeon).", "PBEsol states of a free atom in the DFT code (1 atoms): 26 s on 8 vCPUs (AMD EPYC).", "PBEsol points that settle a minimum, and its search for lower states, in the DFT code, 4 runs (65 atoms): 48 to 76 s each on one H100.", "PBEsol points that settle a saddle, and its search for lower states, in the DFT code, 3 runs (65 atoms): 56 to 71 s each on one H100.", "PBEsol single points that steer the search in the DFT code, 7 runs (65 atoms): 15 to 25 s each on one H100.", "RPBE relaxation of a bulk metal in the DFT code (1 atoms): 9 s on 8 vCPUs (AMD EPYC).", "RPBE relaxation of a clean slab, 2 runs (64 atoms): 120 to 936 s each on 16 vCPUs (AMD EPYC, Intel Xeon).", "RPBE single point of a clean slab, with the search for lower states, in the DFT code (64 atoms): 1,092 s on 16 vCPUs (Intel Xeon Platinum 8488C).", "RPBE states of a free atom in the DFT code (1 atoms): 30 s on 8 vCPUs (AMD EPYC).", "RPBE points that settle a minimum, and its search for lower states, in the DFT code, 19 runs (65 atoms): 38 to 83 s each on one H100.", "RPBE points that settle a saddle, and its search for lower states, in the DFT code, 19 runs (65 atoms): 45 to 117 s each on one H100.", "RPBE single points that steer the search in the DFT code, 41 runs (65 atoms): 14 to 27 s each on one H100.", "r²SCAN+rVV10 relaxation of a clean slab (64 atoms): 23 s on one H100.", "PBEsol relaxation of a clean slab (64 atoms): 25 s on one H100.", "PBEsol single point of a clean slab, with the search for lower states, in the DFT code (64 atoms): 26 s on one H100.", "RPBE relaxation of a clean slab (64 atoms): 15 s on one H100.", "RPBE single point of a clean slab, with the search for lower states, in the DFT code (64 atoms): 25 s on one H100."]}